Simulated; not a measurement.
{"formula": "CaLaInSn", "space_group": "F-43m", "property": "band gap", "method": {"name": "HSE06, without phonons or spin–orbit coupling", "program": "dft", "known_error": "In our tests HSE06 closed several narrow gaps, of up to 0.3 eV, and an optical one of 0.75 eV. A zero can also be false where the real crystal has a lower symmetry."}, "structure": {"cell": {"a": 7.806}, "sites": [["Ca", "4a", 0, 0, 0], ["La", "4b", 0.5, 0.5, 0.5], ["In", "4c", 0.25, 0.25, 0.25], ["Sn", "4d", 0.75, 0.75, 0.75]], "relaxed_in": "r²SCAN", "starting_structure": "a calculated one from the Alexandria database"}, "values": {"band_gap_eV": 0.0, "band_gap_with_spin_orbit_eV": null}, "ground_state": {"method": "r²SCAN", "program": "dft", "energy_above_hull_meV_per_atom": 130, "band_gap_eV": 0.0, "band_gap_with_spin_orbit_eV": 0.0, "magnetic_order": "none"}, "notes_on_the_results": {"notes": ["HSE06 with spin–orbit coupling wasn't run, since so plain a metal would have no gap with it either."]}, "run_times": {"this_property": ["HSE06 single point with band energies (4 atoms, 5×5×5 k-mesh, bands at 7 k-points): 11 s on 16 vCPUs (AMD EPYC)."]}}